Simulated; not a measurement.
{"formula": "Tm2Ti2O7", "space_group": "Fd-3m", "property": "point defect", "of": {"defect": "Tm vacancy"}, "method": {"name": "r²SCAN supercell at one k-point, searched from several starting structures in PBEsol, corrected for its size, and set against HSE06's band edges", "program": "VASP 6.6.1, with our DFT code for the band edges and the permittivity, and pydefect 0.10.1 for the correction"}, "notes": ["Charges from +3 to −3 were calculated, in a supercell of 88 atoms whose images lie 10.0 Å apart. There, at one mean-value k-point, away from Γ, VASP relaxed 45 defect structures with PBEsol, and then, with r²SCAN, the best at each charge that the defect held. A relaxation stops, often at its first step in the second functional, once it is predicted to gain under 4 meV more in the first or 8 meV in the second, and that gain is counted. One that runs out of steps may have up to 50 meV left. The size correction (after Kumagai and Oba) uses a static permittivity of over 200.", "Aligned by the mean electrostatic potential, HSE06's valence-band top lies 0.69 eV below r²SCAN's, and its conduction-band bottom 0.55 eV above r²SCAN's, whose gap is 3.17 eV with the supercell's settings. The 4f electrons of Tm are held in the core, so any band edge, level or trapping that they would bring is left out. Unless it is said below, a deep level stays put while those edges move, so its depth changes by that edge's shift.", "At a charge of −1 or above, the vacancy's holes can bond the anions around it in many ways. So further starting structures brought those anions together, or moved one towards the empty site. The most promising new structures, if any, were also relaxed in r²SCAN, and count where it finds them clearly lower. A still lower one isn't ruled out.", "Each charge's spin was chosen at a k-point that splits degenerate levels, and in PBEsol unless another came close there, so a higher one may be the true one. Only the nearest neighbours are listed, so longer bonds may be left out. In such a compound of Ti, HSE06's gap may be too wide as well as too narrow, and the levels' depths err with it. The edges' error also passes into the formation energies of charged states, and of those with a shallow or localised carrier.", "The remaining notes are on the crystal's structure and ground state.", "A real form can lie above another if it is made at high pressure or temperature. DFT can also misrank two forms, as r²SCAN puts rutile above anatase, and hcp Co above bcc.", "Tm is calculated as trivalent, with its 4f electrons held in the core, so their moment and levels are left out. Its PAW file is pslibrary's, regenerated with an added f projector that was set by agreement with VASP.", "Tm's empty 4f level may really lie below the conduction band, and narrow the gap.", "The gap in r²SCAN is usually too narrow, unless a real 4f level lies inside it."], "caution": "Some of these results are doubtful; see the notes after them.", "structure": {"origin_choice": 2, "cell": {"a": 9.996}, "sites": [["Tm", "16c", 0, 0, 0], ["Ti", "16d", 0.5, 0.5, 0.5], ["O", "8a", 0.125, 0.125, 0.125], ["O", "48f", 0.4176, 0.125, 0.125]], "relaxed_in": "r²SCAN", "starting_structure": "a calculated one from the Materials Project"}, "values": {"host_band_gap_eV": 4.41, "stable_charges": [3, 2, -3], "further_charges_may_be_stable": true, "transition_levels": [{"charges": "+3/+2", "above_valence_band_eV": 0.87, "below_conduction_band_eV": 3.54}, {"charges": "+2/-3", "above_valence_band_eV": 0.96, "below_conduction_band_eV": 3.45}], "formation_energy_with_fermi_level_at_valence_band_top_eV": {"+3": 1.62, "+2": 2.5, "+1": 3.52, "0": 4.48, "-1": 5.63, "-3": 7.3}, "formation_energy_with_fermi_level_in_mid_gap_eV": 0.68, "growth_for_these_energies": {"favours_the_defect": "most", "chemical_potentials_from_elements_at_0_K_eV": {"Tm": -8.64}, "in_equilibrium_with": ["O₂ gas at 1000 K and 1 bar", "solid Tm₂Ti₄O₁₁ (structure by analogy)"]}, "opposite_growth": {"chemical_potentials_from_elements_at_0_K_eV": {"Tm": -5.1}, "in_equilibrium_with": ["solid Tm₂TiO₅ from the Materials Project", "solid Tm₃Ti₄O₁₂ (structure by analogy)"], "adds_to_formation_energy_eV": 3.54}, "unpaired_electrons_outside_4f_shells": {"+3": 0, "+2": 1, "-3": 0}}, "ground_state": {"method": "r²SCAN", "program": "our DFT code", "energy_above_hull_meV_per_atom": 16, "magnetic_order_without_4f_moments": "none"}, "notes_on_the_results": {"notes": ["The level (+2/−3) takes more than one electron at once (negative U), and there the charge +1 lies 0.06 eV higher, 0 lies 0.06 eV higher, −1 lies 0.25 eV higher and −2 lies 0.57 eV higher with its hole self-trapped (and its self-interaction taken out).", "At a charge of −3, its 8 nearest O (at first 2.16 to 2.43 Å away) move about 0.2 Å outwards. At a charge of +2, with one unpaired electron and 86% of the atoms' spin on two O, one O atom nearby moves 2.8 Å, into the empty site, and then has 1 O at 1.52 Å, while 2 other O atoms move 1.4 to 1.8 Å, and 4 atoms have between them formed 2 O–O bonds of 1.33 to 1.52 Å. At a charge of +3, one O atom nearby moves 2.4 Å, into the empty site, and then has 2 O at 1.37 to 1.49 Å, while 2 other O atoms move 1.5 to 1.8 Å towards the site, and 4 atoms have between them formed 3 O–O bonds of 1.37 to 1.49 Å.", "At a charge of −1 it or the atoms near it can rearrange, but the best such structure that was found misses being stable by 0.25 eV where it comes nearest: one O atom nearby moves 2.5 Å, into the empty site, and then has 1 O at 1.52 Å, while one other O atom moves 1.3 Å towards the site.", "At a charge of +2 the defect can capture an electron from the conduction-band bottom, which frees 3.39 eV. Its luminescence isn't settled, since with the atoms held the charge of +1 didn't stay on the defect, so these numbers are only for information. The atoms then rearrange, by 20.8 amu^½ Å in mass-weighted distance, and give 3.04 eV to phonons, so the emission peaks at 0.35 eV. Of that relaxation, 0.15 eV is the correction for the cell's size, mostly for the ions' polarisation beyond it. The motion and its forces are only those within the cell. An atom moves by 1.5 Å or more, so that distance is too long if a like site lies nearer. By the forces that set off that motion, the phonons' mean energy is 9 meV, and so the Huang–Rhys factor is 328. That makes the band 0.39 eV wide at half its height in the cold, and 0.94 eV at 300 K. The two states' parabolas cross 0.01 eV up, which is the classical barrier to capture without light. Any error in HSE06's gap passes into these energies. This capture is at the level (+2/+1), 1.02 eV above the valence-band top and 3.39 eV below the conduction-band bottom. That isn't among the levels above, since the state at a charge of +1 misses being stable by 0.06 eV where it comes nearest. In that state, with two unpaired electrons and 84% of the atoms' spin on two O, its 8 nearest O (at first 2.16 to 2.43 Å away) move by up to 0.3 Å outwards and 0.9 Å inwards, and two O have formed a bond of 1.24 Å.", "With the Fermi level at the valence-band top, Ti on Tm's site and a distant vacancy of Ti together cost 3.0 eV less, so there this vacancy may turn into such a pair.", "With the Fermi level at the valence-band top, the formation energy is 6.91 eV at a charge of −2. By these runs that charge is never stable.", "O₂ is taken as no richer than at 1000 K and 1 bar, and all else is at 0 K. With the Fermi level less than 1.98 eV below the conduction-band bottom its energy is below zero, so it would form until it had pushed the Fermi level back.", "The remaining notes are on the crystal's structure and ground state.", "The crystal lies 16 meV per atom above another structure of this formula, one from the Materials Project in space group P2_1."], "on_the_method": {"known_error": "This sort of defect wasn't checked systematically, but donors' levels deeper than 0.1 eV were 0.4 eV from measured ones on average, and anion vacancies' 0.6 eV; formation energies were 0.5 eV off for Schottky and Frenkel pairs, nearly all in halides, and a like calculation of neutral oxygen vacancies was 0.8 eV off."}}, "run_times": {"this_property": ["Our DFT code, r²SCAN single point (22 atoms, 4×4×4 k-mesh): 8 s on 4 vCPUs (AMD EPYC).", "Our DFT code, HSE06 single point with band energies (22 atoms, 3×3×3 k-mesh, bands at 1 k-point): 32 s on 16 vCPUs (AMD EPYC).", "Our DFT code, r²SCAN single point with band energies (22 atoms, 4×4×4 k-mesh, bands at 4 k-points): 5 s on 4 vCPUs (AMD EPYC).", "Our DFT code, r²SCAN DFPT Γ-point phonons, permittivity and Born charges with their ground state (22 atoms, 4×4×4 k-mesh, 6×6×6 k-mesh for the field's response in a reduced basis): 6.0 min on 16 vCPUs (AMD EPYC).", "pydefect, finite-size charge corrections, 60 runs: 2 to 7 s each on 4 vCPUs, summing to 2.6 min.", "Its runs, timed or not, include those on the perfect crystal, and any on an element, but not those behind its hull of competing phases."]}}